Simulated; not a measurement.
{"formula": "Y2ZnS4", "space_group": "Fd-3m", "property": "lattice thermal conductivity", "of": {"temperature_K": 600}, "method": {"name": "the phonons' Boltzmann equation with three-phonon, four-phonon and isotope scattering, and wave-like tunnelling between branches, on forces from r²SCAN", "program": "The DFT code, phono3py 4.13 and FourPhonon 1.3, with our own scripts for the force constants", "known_error": "In our test of r²SCAN near 300 K on 7 crystals with such strongly damped phonons, it was typically a factor of 1.4 from the measured value, and mostly too low."}, "notes": ["The crystal is taken as perfectly ordered, and any mixing of its elements on one kind of site, as in a solid solution, would usually lower the conductivity, and greatly if their masses differ widely.", "The conductivity is a mean over directions, for the perfect lattice as it is at 0 K, whether or not that survives to this temperature.", "The force constants were fitted to the forces in 44 randomly displaced supercells, with Born charges found by perturbation theory with r²SCAN.", "The strongest bonds set the cubic forces' share, which says little of a loosely held atom.", "The carriers' medians are weighted by the heat that each mode carries, and that of the free path needn't be the product of the other two. These medians follow whichever modes still carry the heat, so more scattering can raise them.", "Branches are counted from the lowest at each wavevector.", "The phonons' mesh has 729 wavevectors, and a listed mode's share of the heat is that of all its equivalent wavevectors together. The modes nearest Γ also stand for the longer waves that the mesh misses, so their shares, and those of the lowest frequencies, depend on the mesh. The four-phonon rates are sampled at random, so the lifetime and share of a mode that is scattered mostly that way can be far off.", "Tunnelling between branches is in the conductivity, and is left out of the shares of the heat and of the medians.", "The grains' walls are taken to scatter every phonon.", "Wavevectors q are in the reciprocal axes of the conventional cell.", "The remaining notes are on the crystal's structure and ground state.", "A real form can lie above another if it is made at high pressure or temperature. DFT can also misrank two forms, as r²SCAN puts rutile above anatase, and hcp Co above bcc."], "caution": "Some of these results are doubtful; see the notes after them.", "values": {"conductivity_W_per_m_K": 3.1, "isotopically_pure_conductivity_W_per_m_K": 3.1, "conductivity_in_100_nm_grains_W_per_m_K": 1.8, "frequency_below_which_heat_is_carried_in_100_nm_grains_cm-1": {"50%": 53, "90%": 130}, "percent_of_heat_by_the_lowest_three_branches_in_100_nm_grains": 70, "lattice_thermal_diffusivity_mm2_per_s": 1.8, "isochoric_heat_capacity_MJ_per_m3_K": 1.72, "heat_carriers": {"median_free_path_nm": 61, "median_speed_km_per_s": 2.7, "median_lifetime_ps": 21, "percent_of_heat_capacity_that_carries_half_the_heat": 0.38}, "frequency_below_which_heat_is_carried_cm-1": {"50%": 33, "90%": 90}, "percent_of_heat_by_frequency_cm-1": {"0 to 20": 16, "20 to 40": 40, "40 to 60": 19, "60 to 80": 12, "80 to 100": 6, "100 to 120": 2, "120 to 140": 2, "over 140": 5}, "percent_of_heat_by_branch": {"1": 29, "2": 33, "3": 20, "4": 2, "5": 2, "6": 5, "7 to 42": 9}, "modes_that_carry_the_most_heat": [{"branch": 3, "at": "q = (1/9, 1/9, 1/9)", "equivalent_wavevectors": 8, "frequency_cm-1": 33, "speed_km_per_s": 5.6, "lifetime_ps": 32, "percent_of_heat": 8.8}, {"branch": 1, "at": "q = (1/9, 1/9, 1/9)", "equivalent_wavevectors": 8, "frequency_cm-1": 16, "speed_km_per_s": 2.7, "lifetime_ps": 120, "percent_of_heat": 7.8}, {"branch": 2, "at": "q = (1/9, 1/9, 1/9)", "equivalent_wavevectors": 8, "frequency_cm-1": 16, "speed_km_per_s": 2.7, "lifetime_ps": 120, "percent_of_heat": 7.8}, {"branch": 2, "at": "q = (2/9, 0, 0)", "equivalent_wavevectors": 6, "frequency_cm-1": 21, "speed_km_per_s": 3.0, "lifetime_ps": 100, "percent_of_heat": 5.7}, {"branch": 1, "at": "q = (2/9, 0, 0)", "equivalent_wavevectors": 6, "frequency_cm-1": 21, "speed_km_per_s": 3.0, "lifetime_ps": 100, "percent_of_heat": 5.7}, {"branch": 3, "at": "q = (2/9, 0, 0)", "equivalent_wavevectors": 6, "frequency_cm-1": 36, "speed_km_per_s": 5.3, "lifetime_ps": 21, "percent_of_heat": 3.6}, {"branch": 1, "at": "q = (1/3, 1/9, 1/9)", "equivalent_wavevectors": 24, "frequency_cm-1": 32, "speed_km_per_s": 2.8, "lifetime_ps": 24, "percent_of_heat": 3.5}, {"branch": 2, "at": "q = (1/3, 1/9, 1/9)", "equivalent_wavevectors": 24, "frequency_cm-1": 32, "speed_km_per_s": 2.6, "lifetime_ps": 27, "percent_of_heat": 3.5}], "heat_capacity_weighted_anharmonic_linewidth_percent_of_frequency": 4.7, "cubic_forces_at_classical_thermal_displacements_percent_of_harmonic": 28, "four_phonon_percent_of_heat_carrying_phonons_scattering": 15, "tunnelling_percent_of_conductivity": 9}, "structure": {"origin_choice": 2, "cell": {"a": 10.974}, "sites": [["Y", "16c", 0, 0, 0], ["Zn", "8b", 0.375, 0.375, 0.375], ["S", "32e", 0.2489, 0.2489, 0.2489]], "relaxed_in": "r²SCAN", "starting_structure": "a calculated one from the Materials Project"}, "ground_state": {"method": "r²SCAN", "program": "dft", "energy_above_hull_meV_per_atom": 59, "magnetic_order": "none"}, "notes_on_the_results": {"notes": ["The conductivity would be 17% higher without four-phonon scattering, and unchanged in the relaxation-time approximation.", "Our own correction for the longest sound waves, which phono3py's mesh samples poorly, gives 17% of the conductivity.", "Tunnelling isn't calculated again for the mean values without four-phonon scattering, with one isotope of each element and in grains, but is held at 0.28 W/(m K).", "By the fitted force constants, the lowest optical mode at Γ is 62 cm⁻¹, with 77% of its kinetic energy on Y and 23% on S; and the lowest mode of the waves that double the cell, at L, is 56 cm⁻¹, moving the atoms mostly across the wavevector, with 59% of its kinetic energy on Y, 31% on S and 10% on Zn.", "At 600 K its phonons are strongly damped. Heat then also shifts their frequencies, which is left out, and can change the value by a third or more.", "A separate calculation of its harmonic spectrum, by frozen waves, found no imaginary mode at its own wavevectors.", "The remaining notes are on the crystal's structure and ground state.", "Another structure of this formula, one from the Materials Project in space group Pnma, lies 42 meV per atom below the crystal.", "At its size, the gap in r²SCAN is typically 20 to 40% too narrow, by our tests, and can be under half the real one."]}, "run_times": {"this_property": ["Drawing of randomly displaced supercells: 1 s on 4 vCPUs (Intel Xeon).", "r²SCAN single point, 48 runs: from 11 s (42 atoms, 9 k-points) to 31 s (70 atoms, 12 k-points) on 16 vCPUs (AMD EPYC), summing to 15 min.", "r²SCAN DFPT permittivity and Born charges with their ground state (14 atoms, 4×4×4 k-mesh, further k-points of its own for the field's response): 22 s on 16 vCPUs (AMD EPYC).", "phono3py and FourPhonon, phonon Boltzmann transport with three-phonon scattering and randomly sampled four-phonon processes, after a fit of force constants to given forces (14 atoms, 729 three-phonon q-points): 82 s on 16 vCPUs (Intel Xeon).", "Together these used 4.4 vCPU-hours."]}}